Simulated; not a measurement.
{"formula": "Ba5Cr5O14", "space_group": "C2/m", "property": "magnetic ordering temperature, exchange couplings and magnons", "method": {"name": "r²SCAN linear response, with a classical Monte Carlo", "program": "The DFT code and UppASD 6.0.2", "known_error": "On insulators it came within a fifth of the measured ordering temperature for 10 of 16 in our first test, but within a quarter for only 3 of 11 in a second, where it gave 0.5 to 5 times the measured one."}, "notes": ["The spins are turned slightly, with all the electrons free to relax, and the energy is mapped on E = −Σ J e·e over pairs of unit vectors, so a positive J favours parallel spins.", "The response is on a k-mesh of 300 points, with 252 empty bands and a smearing of 0.1 eV.", "The response leaves out the U with which the crystal was relaxed.", "The Curie–Weiss temperature is much rougher than an ordering temperature, and can have the wrong sign where couplings compete.", "An element's sites are numbered as they come in the structure.", "The remaining notes are on the crystal's structure and ground state.", "In our tests on oxides, the gap in r²SCAN with a U missed measured ones by 0.5 eV on average, and was about as often too wide as too narrow.", "r²SCAN+U can choose the wrong magnetic order, or give one to a crystal that really has none.", "With a U, an order of the d orbitals can distort a crystal far more than it really does."], "structure": {"cell": {"a": 9.958, "b": 5.726, "c": 11.945, "beta": 90.3}, "sites": [["Ba", "2a", 0, 0, 0], ["Ba", "4i", 0.332, 0, 0.5781], ["Ba", "4i", 0.3346, 0, 0.2304], ["Cr", "2c", 0, 0, 0.5], ["Cr", "4i", 0.0038, 0, 0.2899], ["Cr", "4i", 0.332, 0, 0.8665], ["O", "4i", 0.1529, 0, 0.3972], ["O", "4i", 0.1658, 0, 0.8064], ["O", "4i", 0.3324, 0, 0.008], ["O", "8j", 0.0723, 0.2241, 0.6004], ["O", "8j", 0.0842, 0.2498, 0.1918]], "relaxed_in": "r²SCAN+U (U = 1 eV on Cr)", "starting_structure": "a calculated one from the Materials Project"}, "values": {"curie_temperature_K": null}, "measured": ["The measured magnetic order is antiferromagnetic, with ferromagnetic layers antiparallel to their neighbours, at 5 K, by neutron diffraction, on a powder (Arévalo-López and Attfield, Journal of Solid State Chemistry, 2015).", "The measured Néel temperature is 250 K, though a fit to neutron diffraction gives 263 K, by magnetic susceptibility, on a polycrystal (Arévalo-López and Attfield, Journal of Solid State Chemistry, 2015).", "A real order can be non-collinear, or repeat over a longer distance than any of the few arrangements that are calculated."], "ground_state": {"method": "r²SCAN+U", "program": "dft", "energy_above_hull_meV_per_atom": 0, "magnetic_order": "ferrimagnetic"}, "notes_on_the_results": {"notes": ["Since this calculation closes the gap, none of the figures below is given as a value.", "In this calculation it is a metal, although the ground state has a gap, so what follows are a metal's couplings and may be far from the insulator's. Its spins are Cr1 1.92, Cr2 2.78 and Cr3 1.82 μB, with what they induce around them.", "The chief couplings in meV, each with the first atom's number of such neighbours and how their spins lie: Cr1–Cr2 −34.0 (2 at 2.51 Å, opposed); Cr2–Cr3 −26.1 (2 at 3.79 Å, opposed), −29.0 (1 at 3.82 Å, opposed); Cr3–Cr3 +0.39 (2 at 4.59 Å, parallel); Cr2–Cr2 +9.1 (1 at 5.02 Å, parallel); Cr1–Cr3 −1.0 (4 at 5.50 Å, parallel).", "All of one atom's couplings add up to: Cr1 +66.2, Cr2 +125, Cr3 +78.2 meV. In such a sum each counts as positive where it favours this order. The model fades them out between 7 and 14 Å, and each sum is of the faded ones, though the chief couplings are given whole. In the model, parallel spins lie 91 meV per spin above this order, with the structure held.", "In the model this order is stable against every small turn, so no spiral, canting or other order lies lower.", "In a classical Monte Carlo (UppASD) it orders at 188 K, against 380 K in mean field. The Curie–Weiss temperature is −330 K.", "Magnons, by UppASD's linear spin-wave theory without anisotropy: their band is 97 meV wide, and long waves travel at 25 km/s in the fastest direction and 7.2 in the slowest. The higher magnons would be broadened by the electrons' spin flips.", "The remaining notes are on the crystal's structure and ground state.", "The crystal's structure is within 0.1 Å of space group P-3m1.", "The crystal's relaxation began in space group P-3m1 with 24 atoms in the primitive cell, and didn't keep that symmetry."]}, "run_times": {"this_property": ["r²SCAN single point (24 atoms, 50 k-points, spin-polarised, light settings): 12 s on 16 vCPUs (AMD EPYC).", "r²SCAN single point with exchange couplings (24 atoms, 300 k-points, spin-polarised): 59 min on 32 vCPUs (Intel Xeon).", "UppASD, classical Heisenberg Monte Carlo temperature scan with the model's ground state and spin waves (5 spins and 419 couplings per cell, supercells of some thousands of spins): 55 s on 16 vCPUs (AMD EPYC).", "Together these used 32 vCPU-hours."]}}